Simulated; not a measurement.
{"formula": "Ag2In2TeSe3", "space_group": "C2", "property": "Raman spectrum", "method": {"name": "harmonic modes at Γ, from force constants by displacements in r²SCAN+rVV10, and Born charges and Raman tensors by perturbation theory in r²SCAN, with Placzek's formula for a powder's areas at 532 nm and 300 K, off resonance", "program": "The DFT code, with our own scripts for the modes, their symmetries and their areas", "known_error": "In our tests on 40 insulators, half of 110 measured Raman lines were met within 1.4%, and nine in ten within 7%."}, "notes": ["Strongest means of largest area. Widths aren't calculated, and a narrow line may stand taller.", "Only a few kinds of bond are examined in naming a mode's motion, so it may also stretch others.", "Stability away from Γ wasn't calculated.", "The values leave out spin–orbit coupling.", "The remaining notes are on the crystal's structure and ground state.", "r²SCAN+rVV10 puts Cu's and Ag's filled d levels too high, so such a compound's gap is typically 0.6 to 1.1 eV too narrow, and can close."], "caution": "Some of these results are doubtful; see the notes after them.", "structure": {"cell": {"a": 13.485, "b": 6.165, "c": 6.248, "beta": 116.81}, "sites": [["Ag", "4c", 0.1331, 0, 0.8679], ["In", "4c", 0.1272, 0.5196, 0.3848], ["Te", "2a", 0, 0.2526, 0], ["Se", "2b", 0, 0.7603, 0.5], ["Se", "4c", 0.2507, 0.2659, 0.7412]], "relaxed_in": "r²SCAN+rVV10", "starting_structure": "a calculated one from the Open Quantum Materials Database"}, "values": {"lines_allowed_by_symmetry": 21, "strongest_line_cm-1": null, "strongest_line_percent_of_area": null, "strongest_line_efficiency_1e-9_per_cm_per_sr": null, "total_efficiency_1e-9_per_cm_per_sr": null, "lines": [{"frequency_cm-1": 20, "symmetry": "B", "area_percent_of_strongest": null, "kinetic_energy_and_motion": "Ag 61%, Se 18%"}, {"frequency_cm-1": 22, "symmetry": "A", "area_percent_of_strongest": null, "kinetic_energy_and_motion": "Ag 62%, Se 24%"}, {"frequency_cm-1": 42, "symmetry": "B", "area_percent_of_strongest": null, "kinetic_energy_and_motion": "Ag 44%, In 32%, Se 16%"}, {"frequency_cm-1": 51, "symmetry": "A", "area_percent_of_strongest": null, "kinetic_energy_and_motion": "Ag 60%, In 19%"}, {"frequency_cm-1": 57, "symmetry": "B", "area_percent_of_strongest": null, "kinetic_energy_and_motion": "In 46%, Ag 20%, Te 18%"}, {"frequency_cm-1": 59, "symmetry": "A", "area_percent_of_strongest": null, "kinetic_energy_and_motion": "In 53%, Se 26%, Ag 20%"}, {"frequency_cm-1": 105, "symmetry": "A", "area_percent_of_strongest": null, "kinetic_energy_and_motion": "Ag 63%, In 20%"}, {"frequency_cm-1": 113, "symmetry": "B", "area_percent_of_strongest": null, "kinetic_energy_and_motion": "Ag 57%, In 29%; stretches Ag–Se"}, {"frequency_cm-1": 126, "symmetry": "A", "area_percent_of_strongest": null, "kinetic_energy_and_motion": "In 42%, Ag 38%, Se 16%"}, {"frequency_cm-1": 131, "symmetry": "B", "area_percent_of_strongest": null, "kinetic_energy_and_motion": "Te 65%, Ag 31%"}, {"frequency_cm-1": 145, "symmetry": "B", "area_percent_of_strongest": null, "kinetic_energy_and_motion": "Se 84%; stretches Ag–Se"}, {"frequency_cm-1": 152, "symmetry": "A", "area_percent_of_strongest": null, "kinetic_energy_and_motion": "Se 54%, Te 24%"}, {"frequency_cm-1": 153, "symmetry": "B", "area_percent_of_strongest": null, "kinetic_energy_and_motion": "Se 71%, Ag 23%; stretches Ag–Se"}, {"frequency_cm-1": 154, "symmetry": "A", "area_percent_of_strongest": null, "kinetic_energy_and_motion": "Se 66%, Ag 22%; stretches Ag–Se"}, {"frequency_cm-1": 165, "symmetry": "B", "area_percent_of_strongest": null, "kinetic_energy_and_motion": "Te 54%, Se 26%, In 19%"}, {"frequency_cm-1": 184, "symmetry": "A", "area_percent_of_strongest": null, "kinetic_energy_and_motion": "In 44%, Se 41%"}, {"frequency_cm-1": 192, "symmetry": "B", "area_percent_of_strongest": null, "kinetic_energy_and_motion": "Se 64%, In 33%; stretches In–Se"}, {"frequency_cm-1": 198, "symmetry": "B", "area_percent_of_strongest": null, "kinetic_energy_and_motion": "Se 63%, In 32%; stretches In–Se"}, {"frequency_cm-1": 200, "symmetry": "A", "area_percent_of_strongest": null, "kinetic_energy_and_motion": "Se 60%, In 39%; stretches In–Se"}, {"frequency_cm-1": 205, "symmetry": "A", "area_percent_of_strongest": null, "kinetic_energy_and_motion": "Se 67%, In 32%; stretches In–Se"}, {"frequency_cm-1": 208, "symmetry": "B", "area_percent_of_strongest": null, "kinetic_energy_and_motion": "Se 68%, In 31%; stretches In–Se"}], "optical_modes_by_where_symmetry_allows_them": {"Raman and infrared": "10A + 11B"}, "mean_electronic_permittivity": 8.81}, "ground_state": {"method": "r²SCAN+rVV10", "program": "dft", "energy_above_hull_meV_per_atom": 8, "magnetic_order": "none"}, "notes_on_the_results": {"notes": ["In r²SCAN+rVV10 the least direct gap is only 0.41 eV, under our limit of 0.7 eV, below which a response of third order depends strongly on the gap, and may not be converged. So the lines' areas are unsettled, and nothing that rests on them counts as a value.", "Its lines under 50 cm⁻¹ aren't counted among the strongest, in the shares or in the efficiencies. They lie close to the laser's own line, and their areas go nearly as the inverse square of an unsure frequency. As calculated, and in percent of the strongest line above 50 cm⁻¹, those areas are 1 at 20, 8 at 22 and 10 at 42 cm⁻¹.", "By the unsettled areas, the line of largest area above 50 cm⁻¹, at 152 cm⁻¹ and of symmetry A, has an efficiency of 17638 × 10⁻⁹ per cm and steradian, and 46% of the area of all the transverse lines above 50 cm⁻¹. Together, they have 38165 × 10⁻⁹ per cm and steradian.", "A spectrum might not resolve the strongest and the lines at 152.8 and 153.8 cm⁻¹. As one line, they would have an efficiency of 30351 × 10⁻⁹ per cm and steradian, but only vibrations that symmetry makes equal count as one line here.", "In the vibration at 152 cm⁻¹, with the largest move of an atom taken as 0.1 Å, the first-order changes of length include +0.02 to +0.04 Å for In–Se (2.60 to 2.61 Å long), −0.13 to +0.02 Å for Ag–Se (2.64 to 2.66 Å long), −0.04 Å for Ag–Te (2.77 Å long) and +0.10 Å for In–Te (2.78 Å long).", "With a least direct gap of only 0.41 eV in r²SCAN+rVV10, the Raman strengths are rough, and in our test a gap of 1.2 eV gave ZnO the wrong strongest line. They grow fast as a gap narrows, so any error in the gap shows in them, and a laser of 2.33 eV that is near the real gap, or above it, gives other strengths, by resonance.", "Polar modes are given at their transverse frequencies, with only the Raman area that is scattered within about 15 cm⁻¹ of those. Their longitudinal and oblique waves scatter at other frequencies, up to 224 cm⁻¹, and are left out of the lines, the total and the shares."]}, "run_times": {"this_property": ["r²SCAN+rVV10 finite-difference Γ-point phonons with their ground state (8 atoms, 180 k-points): 3.6 min on 16 vCPUs (AMD EPYC).", "r²SCAN DFPT permittivity and Born charges with their ground state (8 atoms, 180 k-points, further k-points of its own for the field's response): 4.2 min on 16 vCPUs (AMD EPYC).", "r²SCAN DFPT Raman tensors and χ⁽²⁾ with their ground state (8 atoms, 4×4×4 k-mesh, 7×7×7 k-mesh for the density and further k-points of its own for the field's response): 16 min on 16 vCPUs (AMD EPYC).", "Together these used 6.3 vCPU-hours."]}}